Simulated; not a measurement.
{"formula": "AlBr2Cl", "space_group": "Amm2", "property": "refractive index and optical absorption", "method": {"name": "r²SCAN+rVV10 by independent particles, moved to HSE06's gap, without excitons, local fields, phonons or spin–orbit coupling", "program": "dft", "known_error": "In our tests on 54 crystals with direct gaps over 1.2 eV, it missed the refractive index measured below the gap by 3% on average, while Abbe numbers were about a quarter too high, and absorption near the edge was often only half the measured."}, "notes": ["Local fields would lower the index and the absorption most for light polarised perpendicular to its chains.", "The onsets rest on HSE06's gap, which is too narrow in such halides, and leave out excitons, which lower a real edge and so take back part of that error. In our tests on five, that gap lay from 1.5 eV under the measured edge of absorption to 0.3 above it.", "The remaining notes are on the crystal's structure and ground state.", "The gap of a halide in r²SCAN+rVV10 is typically 25 to 35% too narrow, by our tests."], "values": {"refractive_index_at_long_wavelengths": 1.84, "electronic_permittivity": 3.38, "refractive_index_at_589_nm": 1.87, "refractive_index_at_589_nm_by_polarisation": {"along a": 1.9, "along b": 1.84, "along c": 1.87}, "birefringence_at_long_wavelengths": 0.06, "birefringence_at_589_nm": 0.064, "abbe_number": 39, "onset_of_direct_absorption_at_1_per_μm_eV": 5.69, "onset_above_band_gap_eV": 1.36, "onset_of_direct_absorption_at_10_per_μm_eV": 6.31, "direct_absorption_at_589_nm_per_μm": 0, "efficiency_of_an_ideal_solar_cell_0.5_μm_thick_by_direct_absorption_percent": 0.0}, "structure": {"cell": {"a": 6.034, "b": 11.056, "c": 6.447}, "sites": [["Al", "4c", 0.2536, 0, 0], ["Br", "2a", 0, 0, 0.3063], ["Br", "2b", 0.5, 0, 0.6891], ["Br", "4d", 0, 0.1551, 0.852], ["Cl", "4e", 0.5, 0.1417, 0.1369]], "relaxed_in": "r²SCAN+rVV10", "starting_structure": "a calculated one from the Open Quantum Materials Database"}, "ground_state": {"method": "r²SCAN+rVV10", "program": "dft", "energy_above_hull_meV_per_atom": 56, "magnetic_order": "none"}, "notes_on_the_results": {"notes": ["Every transition is moved up by 0.65 eV, which makes the least direct gap 4.57 eV, as in HSE06. The band gap in HSE06 is 4.33 eV, and without phonons nothing is absorbed between the two.", "The transition across r²SCAN+rVV10's least direct gap, at Γ, is forbidden or nearly so: its Kane energy 2|p|²/m is under 0.01 eV. The first transition at that point whose mean Kane energy is 1 eV or more lies 1.25 eV higher.", "Direct absorption that is under 1 per μm, but can still matter in a thick piece, begins at the least direct gap of 4.57 eV.", "Some polarisation reaches 1 per μm at 5.64 eV, and at 5.78 eV all of them do, a spread of 0.14 eV. By axis, it is first reached at 5.78 eV along a, 5.68 eV along b and 5.64 eV along c.", "Up to 12 eV, the mean ε₂, smoothed by 0.1 eV, has a peak of 9.5 at 9.3 eV."]}, "run_times": {"this_property": ["HSE06 single point with band energies (8 atoms, 3×3×3 k-mesh, bands at 7 k-points): 21 s on 16 vCPUs (AMD EPYC).", "r²SCAN+rVV10 single point with independent-particle optics (8 atoms, 96 k-points, 48-point k-mesh for the optics, 64 bands, k·p interpolation between the k-points): 50 s on 4 vCPUs (Intel Xeon).", "r²SCAN+rVV10 single point with independent-particle optics (8 atoms, 96 k-points, 1 k-point for the optics, 20 empty bands): 29 s on 4 vCPUs (Intel Xeon).", "Together these used 11 vCPU-minutes."]}}